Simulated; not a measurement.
{"formula": "Hf3Mn2In", "space_group": "P4/mmm", "property": "orbital make-up of the electronic states", "method": {"name": "r²SCAN, with Löwdin's projections of the states", "program": "our DFT code", "known_error": "In our tests on 61 crystals, our DFT code and VASP agreed within 0.05 eV on a centre and 1 point on a share nine times in ten, but another choice of orbitals often changes a share by 10 to 60% of itself, and typically moves a centre by 0.1 eV, or by 0.3 for an early metal's d and 0.7 for a metal's p."}, "notes": ["Our DFT code projects the states on free atoms' orbitals, made orthogonal by Löwdin's method, and our own script averages over energy, so counts and shares are approximate.", "A shell's centre is the mean energy of the middle 80% of its filled states, over all its element's atoms, and its marks are the means around their 10% and 90% points. Its count includes its share of the bonds, so a formally empty shell has one too.", "Energies are from the Fermi level, and states are counted down to −12 eV, or −17 for Hf 5d, In 5s and In 5p. A shell may have gaps between its marks, so its centre is a mean and needn't be a level. Weight in a distant band can pull a mark far out, and the centre too.", "Densities of states are of both spins, and are converged to about 5%, except beside narrow peaks and in dips. Those at the Fermi level are averaged over about 0.1 eV, so beside a steep edge they take in its tail.", "The rest of the states lies in shells that aren't named, such as most elements' outer s, or in no orbital, as between the atoms. Most metals' empty p shells aren't projected on, so their neighbours' counts and shares take in part of that weight.", "These states are calculated without spin–orbit coupling, which would split Hf 5d and In 5p."], "structure": {"cell": {"a": 3.226, "c": 10.176}, "sites": [["Hf", "1a", 0, 0, 0], ["Hf", "2g", 0, 0, 0.2971], ["Mn", "2h", 0.5, 0.5, 0.1616], ["In", "1d", 0.5, 0.5, 0.5]], "relaxed_in": "r²SCAN", "starting_structure": "a calculated one from the Alexandria database"}, "values": {"filled_shells": {"Hf 5d": {"electrons_per_atom": 3.1, "centre_eV": -2.12, "lower_mark_eV": -4.2, "upper_mark_eV": -0.7}, "Mn 3d": {"electrons_per_atom": 6.0, "centre_eV": -1.29, "lower_mark_eV": -2.7, "upper_mark_eV": -0.5}, "In 5s": {"electrons_per_atom": 1.0, "centre_eV": -6.47, "lower_mark_eV": -8.9, "upper_mark_eV": -3.0}, "In 5p": {"electrons_per_atom": 2.4, "centre_eV": -3.11, "lower_mark_eV": -7.0, "upper_mark_eV": -0.7}}, "states_at_the_fermi_level_per_eV_per_atom": 0.32, "mean_states_per_eV_per_atom_in_ranges_from_the_fermi_level": {"−1.5 to 0 eV": 1.4, "−0.3 to 0 eV": 0.36, "0 to 0.3 eV": 0.4, "0 to 1.5 eV": 0.64}, "shares_at_the_fermi_level_percent": {"Hf 5d": 43, "Mn 3d": 35, "In 5p": 11, "the rest": 11}, "states_at_the_fermi_level_per_eV_per_atom_of_its_element": {"Hf 5d": 0.28, "Mn 3d": 0.34, "In 5s": 0.008, "In 5p": 0.21}}, "ground_state": {"method": "r²SCAN", "program": "our DFT code", "energy_above_hull_meV_per_atom": 107, "magnetic_order": "none"}, "notes_on_the_results": {"notes": ["Within 1.5 eV of the Fermi level the density of states, per eV and atom and averaged over about 0.1 eV, is highest (2.39) at −1.10 eV. It stays above half of that from −1.48 to −0.48 eV. Within 1.5 eV of the Fermi level it is lowest (0.21) at +0.45 eV."]}, "run_times": {"this_property": ["Our DFT code, r²SCAN single point with density of states (6 atoms, 484 k-points, 2,800-point k-mesh for the density of states): 41 s on 4 vCPUs (AMD EPYC)."]}}